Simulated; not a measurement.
{"formula": "KPbFe2Cl8", "space_group": "P1", "property": "magnetic ordering temperature, exchange couplings and magnons", "method": {"name": "r²SCAN+U+rVV10 (U = 2.5 eV on Fe) fit to collinear orders' energies, with a classical Monte Carlo", "program": "The DFT code and UppASD 6.0.2", "known_error": "On oxides and fluorides with a U it was mostly too low, and came within a quarter of the measured ordering temperature for 7 of 9 in our first test but only 1 of 11 in a second, where it gave 0.1 to 2 times the measured one, and it was far too high for a ferromagnetic iodide."}, "notes": ["These values belong to the calculated collinear order, which may well not be the real one, and another order would have others.", "The couplings are from the energies of collinear orders, with the relaxed crystal held. 12 runs were made, in cells of up to 48 atoms. The k-meshes have 8 to 16 points.", "The Curie–Weiss temperature is much rougher than an ordering temperature, and can have the wrong sign where couplings compete.", "A coupling's neighbours are the number of such pairs that an atom of its first site has, on average.", "With a U the couplings and magnons may still be too strong. Classical spins order too low, which can hide that in the temperature.", "An element's sites are numbered as they come in the structure.", "The values leave out spin–orbit coupling.", "The remaining notes are on the crystal's structure and ground state.", "In our tests on five chlorides and bromides, the gap in r²SCAN with a U was up to 1.5 eV too narrow.", "r²SCAN+U+rVV10 can choose the wrong magnetic order, or give one to a crystal that really has none.", "With a U, an order of the d orbitals can distort a crystal far more than it really does."], "caution": "Some of these results are doubtful; see the notes after them.", "structure": {"cell": {"a": 5.226, "b": 6.69, "c": 10.251, "alpha": 88.97, "beta": 89.56, "gamma": 68.65}, "sites": [["K", "1a", 0, 0, 0], ["Pb", "1a", 0.0124, 0.9814, 0.5318], ["Fe", "1a", 0.2061, 0.4105, 0.2663], ["Fe", "1a", 0.6841, 0.6266, 0.755], ["Cl", "1a", 0.1149, 0.763, 0.2666], ["Cl", "1a", 0.153, 0.6783, 0.7374], ["Cl", "1a", 0.3544, 0.2822, 0.4666], ["Cl", "1a", 0.3655, 0.2741, 0.0748], ["Cl", "1a", 0.6185, 0.7576, 0.5378], ["Cl", "1a", 0.6273, 0.7315, 0.9649], ["Cl", "1a", 0.819, 0.3471, 0.2731], ["Cl", "1a", 0.8381, 0.2488, 0.7435]], "relaxed_in": "r²SCAN+U+rVV10 (U = 2.5 eV on Fe)", "starting_structure": "a calculated one from the Alexandria database"}, "values": {"neel_temperature_K": null, "mean_field_temperature_K": 69, "curie_weiss_temperature_K": -65, "model_keeps_the_order": null, "magnon_bandwidth_meV": null, "mean_spins_with_what_they_induce_μB": {"Fe1": 5.0, "Fe2": 4.0}, "chief_couplings": [{"pair": "Fe1–Fe1", "distance_Å": 5.23, "neighbours": 2, "spins": "opposed", "J_meV": -8.8}, {"pair": "Fe1–Fe1", "distance_Å": 6.69, "neighbours": 2, "spins": "opposed", "J_meV": -0.16}, {"pair": "Fe2–Fe2", "distance_Å": 5.23, "neighbours": 2, "spins": "opposed", "J_meV": -6.1}, {"pair": "Fe1–Fe2", "distance_Å": 5.84, "neighbours": 1, "spins": "opposed", "J_meV": -0.26}, {"pair": "Fe1–Fe2", "distance_Å": 6.04, "neighbours": 1, "spins": "opposed", "J_meV": -0.5}, {"pair": "Fe1–Fe2", "distance_Å": 6.16, "neighbours": 1, "spins": "parallel", "J_meV": -0.33}]}, "ground_state": {"method": "r²SCAN+U+rVV10", "program": "dft", "energy_above_hull_meV_per_atom": 69, "magnetic_order": "antiferromagnetic"}, "notes_on_the_results": {"notes": ["They are fitted to E = −Σ J e·e over pairs of unit vectors, so a positive J favours parallel spins. There are 7 couplings, out to 6.7 Å, which take in those of longer bonds. Of the couplings, 1 is too small to tell from none, and taken as none. The fit has no separate term for one bond within that reach, at 6.69 Å, so its coupling is either missing or taken in by others. The fit misses the energies by 0.04 meV per spin, where those energies span 16 meV per spin.", "All of one atom's couplings add up to: Fe1 +18.3, Fe2 +12.8 meV. In such a sum each counts as positive where it favours this order. In the model, parallel spins lie 16 meV per spin above this order, with the structure held.", "Cooled in UppASD, the model ends in another collinear order, 0.07 meV per spin below this order. That gain is 0.9% of the cooled state's energy. In that state the Fe1–Fe2 pairs at 5.84 Å that are opposed in this order have a mean cosine of +1.00, and the Fe1–Fe2 pairs at 6.16 Å that are parallel in this order have a mean cosine of −1.00. The gain is under twice what the fit misses its own energies by, so it doesn't show which state is really lower.", "In a classical Monte Carlo (UppASD) the cooled state orders at 15 K, against 69 K in mean field. Since that state isn't the collinear order that was calculated, only the mean-field figure, which is nearly the same for both, is given as a value. Its couplings of over a twentieth of the strongest join the spins only into chains. The Monte Carlo's figure then rests on what little holds the order together, and on the shape of the sample that was simulated, so it isn't given as a value. Whether and where the real crystal orders would also depend on quantum fluctuations and on the anisotropy, which is left out.", "With the same couplings, quantum spins that all had one S would have mean-field and Curie–Weiss temperatures (S + 1)/S times as large as these classical ones. But the model's moments differ in size, and if the real spins do too, no such factor holds.", "The remaining notes are on the crystal's structure and ground state.", "The crystal's relaxation began in space group C2/m with 12 atoms in the primitive cell, and didn't keep that symmetry."]}, "run_times": {"this_property": ["r²SCAN+U+rVV10 single point, 12 runs (spin-polarised): from 22 s (24 atoms, 16 k-points) to 64 s (48 atoms, 8 k-points) on 16 vCPUs (Intel Xeon), summing to 9.3 min.", "UppASD, classical Heisenberg Monte Carlo temperature scan with the model's ground state (4 spins and 12 couplings per cell, supercells of some thousands of spins): 48 s on 16 vCPUs (AMD EPYC).", "Together these used 2.7 vCPU-hours."]}}